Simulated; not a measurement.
{"formula": "BaSr3Sb2O", "space_group": "I4mm", "property": "second-order optical susceptibility", "method": {"name": "r²SCAN perturbation theory to third order, for the electrons at low frequency with the ions held, on the structure from r²SCAN+rVV10", "program": "The DFT code, with our own scripts for the figures over directions", "known_error": "In our tests on CdTe, ZnGeP₂, GaAs and ZnO, whose gaps in r²SCAN are under 1.5 eV, the largest entries were 1.2, 1.2, 1.35 and 3.2 times those measured with infrared light (ZnO's by Zu et al., arXiv:2304.14532), and a smaller entry was far rougher."}, "notes": ["The response has local fields but no excitons, and keeps r²SCAN's own gap, which is about 1.1 eV on its k-mesh, though a mesh can miss the band edges.", "d is half of χ⁽²⁾, in Voigt's notation with x, y and z along a, b and c. Symmetry, and Kleinman's at low frequency, gives the entries that aren't listed, and all change sign in the inverted crystal.", "A powder's d is Kurtz and Perry's root mean square over orientations, which ignores phase matching. The largest d is a size, without its sign.", "Miller's ratio is the powder's d over the cube of the mean linear susceptibility.", "The values leave out spin–orbit coupling.", "The remaining notes are on the crystal's structure and ground state.", "Without spin–orbit coupling, a narrow gap in r²SCAN+rVV10 of a compound of Sb, Te, Hg or Tl can be too wide as well as too narrow.", "With spin–orbit coupling a gap in r²SCAN+rVV10 is usually too narrow, so it needn't be nearer the real one than the gap without."], "structure": {"cell": {"a": 5, "c": 17.686}, "sites": [["Ba", "2a", 0, 0, 0], ["Sr", "2a", 0, 0, 0.3366], ["Sr", "4b", 0, 0.5, 0.1767], ["Sb", "2a", 0, 0, 0.5397], ["Sb", "2a", 0, 0, 0.8085], ["O", "2a", 0, 0, 0.1905]], "relaxed_in": "r²SCAN+rVV10", "starting_structure": "a calculated one, made by putting other elements into a structure from the Materials Project or the Crystallography Open Database and relaxing it with the learned potential PET-OMat"}, "values": {"powder_d_pm_per_V": 12.4, "largest_d_with_pump_and_harmonic_polarised_alike_pm_per_V": 13.9, "light_polarised_for_that_d": "along c", "d_pm_per_V": {"d33": -13.9, "d31": 13.0}, "refractive_indices_for_light_polarised": {"across c": 2.753, "along c": 2.641}, "miller_ratio_pm_per_V": 0.048}, "ground_state": {"method": "r²SCAN+rVV10", "program": "dft", "energy_above_hull_meV_per_atom": 0, "magnetic_order": "none"}, "run_times": {"this_property": ["r²SCAN DFPT Raman tensors and χ⁽²⁾ with their ground state (7 atoms, 5×5×5 k-mesh, 13×13×13 k-mesh for the density and further k-points of its own for the field's response): 11 min on 16 vCPUs (Intel Xeon)."]}}